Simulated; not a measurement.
{"formula": "ScAl3", "space_group": "Pm-3m", "property": "the elastic constants, and the bulk, shear and Young's moduli", "method": {"name": "small strains, starting from the crystal as relaxed in r²SCAN", "program": "VASP 6.6.1", "run_in": "r²SCAN", "as_run": ["VASP strained the relaxed crystal, in r²SCAN."], "in_general": "The cell is strained slightly along each independent direction, its atoms are relaxed, and the elastic constants are read from the stresses, in the ground state's own method and magnetic order. The moduli are Hill's means for a dense polycrystal at 0 K. They say how a perfect crystal gives at first, and nothing of when it yields or breaks. Our DFT code, VASP or ABINIT gives the forces and stresses, and our own scripts fit the constants to them. Outside our DFT code they also relax the atoms, and they correct VASP's stress for its cutoff."}, "notes": ["VASP strained the relaxed crystal, in r²SCAN."], "values": {"bulk_modulus_in_GPa": 94, "shear_modulus_in_GPa": 79, "Young's_modulus_in_GPa": 186}, "structure": {"cell": {"a": 4.084}, "sites": [["Sc", "1a", 0, 0, 0], ["Al", "3c", 0, 0.5, 0.5]], "relaxed_in": "r²SCAN", "starting_structure": "a calculated one from the Materials Project"}, "notes_on_the_results": {"notes": ["Elastic constants in GPa (atoms relaxed under strains of about 2%): C₁₁ = 198, C₁₂ = 42.4, C₄₄ = 80.6.", "A polycrystal, by Hill's mean: bulk modulus 94.3 GPa, shear modulus 79.5 GPa, Young's modulus 186 GPa, Poisson's ratio 0.17."]}, "run_times": {"this_calculation": ["The learned potential PET-OMat, finite-difference Hessian to precondition DFT's relaxation, 2 runs (4 atoms): 1 s each on 4 vCPUs (AMD EPYC).", "VASP, r²SCAN relaxation in a fixed cell for the elastic constants, 2 runs (4 atoms, 18×18×18 k-mesh, 1 step): 2.1 to 2.7 min each on 16 vCPUs (Intel Xeon).", "Together these used 77 vCPU-minutes."]}}